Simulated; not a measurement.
{"formula": "CoFeBrCl4", "space_group": "C2/m", "property": "refractive index and optical absorption", "method": {"name": "r²SCAN+U+rVV10 by independent particles, moved to HSE06's gap, without excitons, local fields, phonons or spin–orbit coupling", "program": "dft", "known_error": "We have no test on magnets, and in our tests on 54 other crystals with direct gaps over 1.2 eV, it missed the refractive index measured below the gap by 3% on average."}, "notes": ["In a magnet one shift for all transitions is crude, and those within an ion's own shell, which colour many such crystals, are missing. Local fields would lower the index and the absorption most for light polarised perpendicular to its layers. In our tests on four layered semiconductors, that index less the one within the layers was 0.2 to 0.6 too high, so a large birefringence may be half the real one, and a small one many times too small or of the wrong sign.", "The onsets share the error of HSE06's gap. In our tests on 44 magnetic insulators of 3d metals, HSE06 missed the measured gap, mostly an edge of absorption, by 0.7 eV on average, and was usually too wide.", "The remaining notes are on the crystal's structure and ground state.", "In our tests on five chlorides and bromides, the gap in r²SCAN with a U was up to 1.5 eV too narrow.", "r²SCAN+U+rVV10 can choose the wrong magnetic order, or give one to a crystal that really has none."], "caution": "The crystal's structure or ground state is in some doubt; see the notes after the results.", "structure": {"cell": {"a": 11.778, "b": 7.321, "c": 10.967, "beta": 122.14}, "sites": [["Co", "4i", 0.0825, 0, 0.1948], ["Fe", "4i", 0.3583, 0, 0.6264], ["Br", "4i", 0.161, 0, 0.0328], ["Cl", "4i", 0.1832, 0, 0.6386], ["Cl", "4i", 0.3104, 0, 0.3993], ["Cl", "8j", 0.0085, 0.2587, 0.266]], "relaxed_in": "r²SCAN+U+rVV10 (U = 2.3 eV on Co and 2.5 eV on Fe)", "starting_structure": "a calculated one from the Alexandria database"}, "values": {"refractive_index_at_long_wavelengths": 1.88, "electronic_permittivity": 3.55, "refractive_index_at_589_nm": 2.03, "refractive_index_at_589_nm_by_polarisation": {"along b": 1.96, "at 4° from a": 1.99, "nearly perpendicular to the ab plane": 2.15}, "birefringence_at_long_wavelengths": 0.113, "birefringence_at_589_nm": 0.191, "abbe_number": null, "onset_of_direct_absorption_at_1_per_μm_eV": 2.39, "onset_above_band_gap_eV": 0.09, "onset_of_direct_absorption_at_10_per_μm_eV": 2.82, "direct_absorption_at_589_nm_per_μm": 0, "efficiency_of_an_ideal_solar_cell_0.5_μm_thick_by_direct_absorption_percent": 13.9}, "ground_state": {"method": "r²SCAN+U+rVV10", "program": "dft", "energy_above_hull_meV_per_atom": 109, "magnetic_order": "antiferromagnetic"}, "notes_on_the_results": {"notes": ["Every transition is moved up by 0.66 eV, which makes the least direct gap 2.34 eV, as in HSE06. The band gap in HSE06 is 2.30 eV, and without phonons nothing is absorbed between the two.", "The transition across r²SCAN+U+rVV10's least direct gap is forbidden or nearly so: its Kane energy 2|p|²/m is under 0.01 eV. No transition at that point up to 3.0 eV higher has a mean Kane energy of 1 eV.", "Some polarisation reaches 1 per μm at 2.35 eV, and at 2.73 eV all of them do, a spread of 0.39 eV. The first polarisation lies nearly perpendicular to the bc plane and the last at 9° from a, 17° apart.", "Up to 9 eV, the mean ε₂, smoothed by 0.1 eV, has peaks of 2.6 at 2.9 eV, 3.2 at 4.0 eV, 1.6 at 4.8 eV and 1.3 at 6.3 eV.", "The mean index rises by 0.2411 from 656 to 486 nm, for an Abbe number of 4.3, which doesn't count, since the crystal absorbs at or near those wavelengths.", "Sunlight (AM1.5G) offers 9.0 mA/cm² above the band gap of 2.30 eV, of which a film 500 nm thick on a mirror, with no reflection at its front, absorbs 7.6. With only the radiative loss of a perfect absorber with that gap, a film's efficiency would be 13.9%.", "The remaining notes are on the crystal's structure and ground state.", "Started from a learned potential's guess instead, DFT relaxes the crystal into another form, with space group C2/m and 26.91 Å³ per atom, which is 20 meV per atom lower, and which the energy above the hull doesn't count."]}, "run_times": {"this_property": ["HSE06 single point with band energies (28 atoms, 12 k-points, bands at 4 k-points, spin-polarised): 84 s on 32 vCPUs (Intel Xeon).", "r²SCAN+U+rVV10 single point with independent-particle optics (28 atoms, 48 k-points, 317 bands, k·p interpolation between the k-points, spin-polarised): 4.4 min on 16 vCPUs (Intel Xeon).", "r²SCAN+U+rVV10 single point with independent-particle optics (28 atoms, 48 k-points, 1 k-point for the optics, 92 empty bands, spin-polarised): 2.4 min on 16 vCPUs (Intel Xeon).", "Together these used 2.6 vCPU-hours."]}}